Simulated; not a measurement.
{"formula": "Ba2Co2F11", "space_group": "P3_2", "property": "band gap and magnetic moments under pressure", "method": {"name": "r²SCAN+U (U = 2.3 eV on Co), from cells of slightly less and more volume with the shape and atoms relaxed, at 0 K", "program": "dft", "known_error": "In our tests of r²SCAN on nine mostly stiff crystals without moments, the gap's dE/d ln V was on average 1.0 eV from the measured one and its dE/dP 7 meV per GPa, though a soft crystal's error per GPa can be many times that, and those tests say nothing of a magnet's slopes."}, "notes": ["The remaining notes are on the crystal's structure and ground state.", "In our tests on five chlorides and bromides, the gap in r²SCAN with a U was up to 1.5 eV too narrow. We have tested no fluoride, whose gap may be several eV too narrow.", "r²SCAN+U can choose the wrong magnetic order, or give one to a crystal that really has none."], "caution": "Some of these results are doubtful; see the notes after them.", "values": {"gap_slope_with_pressure_meV_per_GPa": null, "gap_slope_with_log_volume_eV": null, "least_direct_gap_slope_with_log_volume_eV": null, "log_moment_slope_with_log_volume": -0.01, "hydrostatic_bulk_modulus_GPa": 13.5}, "structure": {"cell": {"a": 7.5, "c": 14.23}, "sites": [["Ba", "3a", 0.0215, 0.2261, 0], ["Ba", "3a", 0.496, 0.1677, 0.8293], ["Co", "3a", -0.0043, 0.7168, 0.9529], ["Co", "3a", 0.0828, 0.5348, 0.7715], ["F", "3a", -0.0192, 0.5491, 0.6524], ["F", "3a", 0.0382, 0.6126, 0.2356], ["F", "3a", 0.0196, 0.1412, 0.5623], ["F", "3a", 0.1647, 0.7908, 0.0657], ["F", "3a", 0.1697, 0.6171, 0.9113], ["F", "3a", 0.1983, 0.0302, 0.6791], ["F", "3a", 0.2273, 0.5494, 0.4232], ["F", "3a", 0.3843, 0.1003, 0.1648], ["F", "3a", 0.4003, 0.2931, 1.0175], ["F", "3a", 0.3831, 0.26, 0.4899], ["F", "3a", 0.553, 0.3862, 0.6728]], "relaxed_in": "r²SCAN+U (U = 2.3 eV on Co)", "starting_structure": "a calculated one from the Materials Project"}, "ground_state": {"method": "r²SCAN+U", "program": "dft", "energy_above_hull_meV_per_atom": 137, "band_gap_eV": 2.16, "magnetic_order": "ferrimagnetic"}, "notes_on_the_results": {"notes": ["With 2% less and more volume (steps of 0.02 in ln V), and the shape and atoms relaxed, in the same magnetic order, the pressure changes by +0.28 and −0.26 GPa, which is a bulk modulus of 13.5 GPa. Each 1% of volume changes a by 0.44% and c by 0.12%.", "The r²SCAN+U gap changes by −35 meV when squeezed and by +19 meV when stretched. Those make no single slope. The squeezed side alone gives a dE/d ln V of 1.77 eV and the stretched side 0.97, and neither counts as a result.", "The least direct gap changes by −33 meV when squeezed and by +16 meV when stretched. Those make no single slope. The squeezed side alone gives a dE/d ln V of 1.65 eV and the stretched side 0.79, and neither counts as a result.", "The integral of the spin density's size, which is 0.59 μB per atom, changes by +0.02% when squeezed and by −0.02% when stretched, so d ln m/d ln V is −0.01. The net moment doesn't change.", "The remaining notes are on the crystal's structure and ground state.", "The crystal's relaxation moved far from the starting structure.", "Another structure of this formula, one from the Materials Project in space group P3_2 too but with its atoms arranged differently, lies 31 meV per atom below the crystal."]}, "run_times": {"this_property": ["r²SCAN+U relaxation in a fixed cell, 5 runs (45 atoms, 75 k-points, spin-polarised): from 4.0 min (4 steps) to 7.1 min (5 steps) on 16 vCPUs (Intel Xeon), summing to 26 min.", "r²SCAN+U single point with band energies, 3 runs (45 atoms, 75 k-points, spin-polarised): from 93 s to 1.9 min (both of those: bands at 12 k-points) on 16 vCPUs (Intel Xeon), summing to 5.1 min.", "Together these used 8.3 vCPU-hours."]}}